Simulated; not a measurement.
{"formula": "RbK2YV2O8", "space_group": "P-3m1", "property": "elastic stiffness", "method": {"name": "r²SCAN, from the stresses under strains of about 1% with the atoms relaxed, at 0 K", "program": "dft", "known_error": "In our tests of r²SCAN on semiconductors and insulators without moments, the bulk modulus was typically 6% from the measured one (167 crystals), and the shear modulus 4%, mostly too high (57)."}, "notes": ["The constants are the independent ones, in Voigt's notation, with x along a and y in the plane of a and b.", "The first three moduli are a polycrystal's, as Hill's means of Reuss's and Voigt's bounds, and they give the sound speeds and the Debye temperature. The hydrostatic bulk modulus is a single crystal's, in the limit of zero pressure. The minimum conductivity is Cahill's estimate of what vibrations alone would carry in the same solid fully disordered, at high temperature, and isn't the crystal's.", "An elastically stable crystal can still have unstable vibrations.", "The remaining notes are on the crystal's structure and ground state.", "In a chromate or an alkali metal's vanadate, the gap in r²SCAN can be too wide, as four were by 15 to 23% in our tests."], "values": {"bulk_modulus_GPa": 50.9, "shear_modulus_GPa": 30.1, "young_modulus_GPa": 75.5, "poisson_ratio": 0.25, "elastically_stable": true, "elastic_constants_GPa": {"C11": 117, "C12": 33.3, "C13": 23.2, "C33": 76.9, "C44": 21.6, "C14": -7.2}, "density_g_per_cm3": 3.44, "hydrostatic_bulk_modulus_GPa": 49.6, "bulk_modulus_bounds_GPa": [49.6, 52.2], "shear_modulus_bounds_GPa": [27.9, 32.4], "universal_anisotropy_index": 0.85, "bulk_over_shear_modulus": 1.69, "young_moduli_along_x_y_z_GPa": [99.7, 99.7, 69.7], "linear_compressibilities_along_x_y_z_per_TPa": [5.13, 5.13, 9.91], "longitudinal_sound_speed_km_per_s": 5.15, "transverse_sound_speed_km_per_s": 2.96, "mean_sound_speed_km_per_s": 3.29, "debye_temperature_K": 383, "minimum_lattice_thermal_conductivity_W_per_m_K": 0.94}, "structure": {"cell": {"a": 5.938, "c": 7.629}, "sites": [["Rb", "1a", 0, 0, 0], ["K", "2d", "1/3", "2/3", 0.3109], ["Y", "1b", 0, 0, 0.5], ["V", "2d", "1/3", "2/3", 0.755], ["O", "2d", "1/3", "2/3", 0.971], ["O", "6i", 0.1756, 0.8244, 0.6748]], "relaxed_in": "r²SCAN", "starting_structure": "a calculated one from the Materials Project"}, "ground_state": {"method": "r²SCAN", "program": "dft", "energy_above_hull_meV_per_atom": 0, "magnetic_order": "none"}, "run_times": {"this_property": ["r²SCAN relaxation in a fixed cell for the elastic constants, 5 runs (14 atoms, 100 k-points): from 7 s (2 steps) to 16 s (5 steps) on 16 vCPUs, summing to 57 s."]}}